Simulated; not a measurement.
{"film": "amorphous In–Ga oxide (In:Ga = 2:1)", "defect": "one H in an oxygen vacancy", "method": "Plane-wave PAW DFT in VASP 6.6.1, with the potentials In_d, Ga_d_GW, Zn, O and H, at 450 eV, in a periodic amorphous cell of about 72 metal atoms, made self-consistent at the one k-point (¼, ¼, ¼). Each run begins with a rough one in PBEsol, which in a charged cell gives a BRMIX warning, as it starts from neutral atoms. Every run is a single point at a structure that r²SCAN relaxed in our DFT code, in a cell that a learned potential had quenched. A defect's structure is a minimum from a search about one site. It needn't be the lowest there, nor its charge the stable one. The cell has one defect for about 100 O, and a uniform background cancels any charge. Its O are matched to the perfect film's by the least movement, which also names any vacant site, and a distance from the defect is from the nearest of that site and its H. r²SCAN and LAK are meta-GGAs, and HSE06 is a screened hybrid. A shift is a core electron's binding energy, as XPS sees it, less its element's mean in the perfect cell. An initial-state shift has no hole, and is that of the depth of r²SCAN's 1s level, for the metals too. A shift with the hole comes from the cost in total energy of taking an electron from one atom's O 1s, In 3d, Ga 2p or Zn 2p shell and out of the cell, while the valence electrons relax, without spin, and the atoms and the other core electrons are held. That cost less the 1s level's depth is set against its mean over eight O, or two atoms of that metal, drawn at random from the perfect cell, and the difference is added to the initial-state shift. A defect's cell is aligned with the perfect one on the levels of the half of the atoms that lie furthest from the defect. The atoms described are any hydroxyl's O, the nearest metal to any H on metal and, where electrons are trapped, the nearby metal or pair of metals whose spheres gain most s electrons in r²SCAN. Beside an H, those must also match the metals that hold the electrons in our DFT code. If that leaves no O or no metal, the most changed one is added, which is that within 4 Å whose 1s level the defect moves most, up or down. In, Ga and Zn count as bonded to O within 2.65, 2.35 and 2.5 Å, and to H within 2.45, 2.2 and 2.25, and H to O within 1.3.", "film's_making": "The film is modelled by 8 cubic, periodic and stoichiometric cells of 180 atoms, with no surface and no hydrogen of their own. A learned potential cooled each from a melt, at 10 K/ps from 1,900 to 700 K, at no pressure. r²SCAN relaxed the cells to zero pressure, though a cube keeps a shear stress of about 1 GPa, and aged them: it put a vacancy (neutral, and +2) or a proton at each O, or a hydride beside each metal atom, relaxed, undid that and relaxed again, and kept any form that was over 0.04 eV lower with no O–O or metal–metal bond. A wider search can still find lower ones. A sputtered or ALD film isn't made so, and its structure may differ.", "known_errors": "An initial-state shift can have the wrong sign beside a defect: in our first 450 or so defects, r²SCAN's hole added 0.4 to 1.0 eV at a hydroxyl, and took 0.3 to 1.0 eV from a metal with trapped electrons, 0.2 ± 0.1 from a hydride's metal and 0.1 ± 0.2 from an O beside a vacancy. Beside a charged defect that was alone, with no free carriers, the shifts would be roughly 0.2 eV higher for each positive charge and lower for each negative one, which can be 100% of them, and that isn't added. The few drawn atoms leave the zero of the shifts with a hole unsure by about 0.04 eV, or 8% of a shift of 0.5 eV. In five defects' cells, a cutoff of 600 eV or four k-points moved r²SCAN's shifts by at most 0.01 eV, or 2% of their mean size. Between gases, such shifts were within about 5% of those of PySCF with all electrons, though each metal had only two or three gases. No larger cell was tried, and no second code has repeated a film.", "lab_check": "Against hydroxyls' measured O 1s shifts in eight crystalline hydroxides and oxyhydroxides, r²SCAN's were 14% (0.16 eV) off on average, mostly too small, which passes our bar of 25%. LAK's and HSE06's were 12% off. In amorphous InGaZnO₄, ZnGa₂O₄ and ZnAl₂O₄, seven separations of O 1s from a metal's line, less the same in that metal's own oxide, were 92% (0.23 eV) off in r²SCAN, which misses that bar, though the sources themselves scatter by 0.1 to 0.3 eV. The shifts of metal–metal bonds in GaSe and InSe had the right sign and were 33% too small, but are too few for a test. No shift at a vacancy or a hydride was checked.", "series": "XPS shifts: single H atoms in oxygen vacancies in amorphous In–Ga oxide (In:Ga = 2:1)", "cell": {"name": "cell 2, site 101", "atoms_with_no_defect": "In48 Ga24 O108", "side_Å": 13.15, "film's_density_g/cm³": 6.44}, "charge": "+1", "hydrogen_is": "H on metal", "metals_about_the_vacant_site_in_the_perfect_film": "In2Ga", "atoms_within_4_Å_of_the_defect_or_described_below,_by_their_numbers_in_this_cell,_xyz_in_Å": "the vacant site: -0.22 0.12 -0.52; H 179: 0.00 0.00 0.00; In 6: 1.03 -1.39 -0.61; Ga 69: -1.57 0.09 -1.88; In 35: -1.23 1.16 1.03; O 162: -0.30 -1.27 -2.29; O 111: -1.95 1.60 -0.88; O 178: 2.54 -0.84 0.72; O 145: -2.69 -0.34 0.78; O 77: -0.37 0.91 2.87; O 120: 0.05 2.97 0.96; O 151: -1.12 1.12 -3.34; O 173: 2.45 1.94 -0.25; O 91: 2.04 0.32 -2.73; O 155: 0.25 -3.25 0.06; O 108: -2.90 -1.10 -2.23; Ga 64: 2.15 2.06 -2.07; In 40: -1.30 3.16 -2.05; O 174: 0.78 3.12 -2.58; Ga 62: -2.72 -1.75 2.01; O 80: -1.17 -2.09 3.01; O 88: -2.45 -3.01 0.55; O 87: 2.42 -2.54 -1.77; In 44: 0.72 0.17 -4.37", "atoms": [{"line": "O 1s of atom 162", "is": "the most changed O within 4 Å", "neighbours_(and_how_many_O_each_metal_has)": "Ga at 1.91 Å (4 O), Ga at 1.95 Å (6 O), In at 2.15 Å (4 O)", "from_the_defect_Å": 2.25, "in_the_perfect_film": "Ga at 1.91 Å (6 O), Ga at 1.93 Å (5 O), In at 2.16 Å (5 O)", "moved_from_there_Å": 0.83, "initial-state_shift_in_r²SCAN_eV": 0.0, "of_which_the_change_from_the_perfect_film_eV": 0.57, "shift_with_the_hole_eV": {"r²SCAN": 0.04, "LAK": 0.03, "HSE06": 0.03}}, {"line": "In 3d of atom 6", "is": "the nearest metal to an H on metal", "neighbours": "O at 2.09, 2.13, 2.15 and 2.15 Å; H at 1.83 Å; nearest metal Ga at 3.25 Å", "from_the_defect_Å": 1.83, "in_the_perfect_film": "O at 2.03, 2.10, 2.14, 2.16 and 2.16 Å; nearest metal Ga at 3.11 Å", "moved_from_there_Å": 0.09, "initial-state_shift_in_r²SCAN_eV": 0.23, "of_which_the_change_from_the_perfect_film_eV": 0.55, "shift_with_the_hole_eV": {"r²SCAN": 0.08, "LAK": 0.07, "HSE06": 0.1}}], "other_atoms_within_4_Å": {"columns": "the atom (and its neighbours), its distance from the defect in Å, its initial-state shift in r²SCAN, and the change in that from the perfect film, in eV", "rows": ["Ga 69 (4 O) 1.91 0.07 0.41", "In 35 (5 O and 1 H, was 6 O) 1.98 -0.26 0.32", "O 111 (In2Ga) 2.30 0.14 0.28", "O 178 (In2Ga) 2.77 -0.33 0.03", "O 145 (In2Ga) 2.82 -0.59 0.04", "O 77 (In4) 3.03 -0.22 0.00", "O 120 (In3Ga) 3.12 0.13 0.03", "O 151 (In2Ga2) 3.12 -0.45 0.06", "O 173 (InGa2) 3.14 0.12 0.05", "O 91 (In2Ga) 3.17 0.45 0.13", "O 155 (In2Ga) 3.26 0.14 0.07", "O 108 (In2Ga2) 3.40 0.11 -0.23", "Ga 64 (4 O) 3.43 -0.13 0.04", "In 40 (6 O) 3.57 -0.33 -0.04", "O 174 (In2Ga) 3.77 -0.15 0.00", "Ga 62 (5 O) 3.81 -0.25 -0.07", "O 80 (In3Ga) 3.85 0.14 0.06", "O 88 (InGa3) 3.92 -0.11 0.03", "O 87 (In3Ga) 3.93 0.90 0.45", "In 44 (6 O) 3.96 0.14 0.12"]}, "initial-state_shifts_in_r²SCAN_of_the_cell's_107_O": {"mean_change_from_the_perfect_film_of_the_15_within_4_Å_eV": 0.11, "greatest_eV": {"here": 0.9, "at_the_same_sites_in_the_perfect_film": 0.73}, "number_over_+0.8_eV": {"here": 1, "at_the_same_sites_in_the_perfect_film": 0}}, "rough_addition_to_the_shifts_beside_the_defect_if_it_were_alone,_with_no_background_or_free_carriers,_as_a_point_charge_in_the_film's_calculated_static_permittivity_eV": 0.17, "mean_seconds_for_one_hole_on_16_vCPUs,_with_the_last_two_starting_from_r²SCAN's_orbitals": {"the start in PBEsol": 278, "r²SCAN": 486, "LAK": 622, "HSE06": 2359}, "run_times": ["r²SCAN ground state, with core levels and field gradients, in VASP, 2 runs (180 atoms): 872 to 943 s each on 16 vCPUs (AMD EPYC).", "single points with a core hole in r²SCAN, then LAK, then HSE06, in VASP, 2 runs (180 atoms): 2,795 to 4,697 s each on 16 vCPUs (Intel Xeon).", "LAK ground state, with core levels and field gradients, in VASP (180 atoms): 670 s on 16 vCPUs (AMD EPYC).", "HSE06 ground state, with core levels and field gradients, in VASP (180 atoms): 3,450 s on 16 vCPUs (Intel Xeon)."]}